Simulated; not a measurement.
{"formula": "CaMg2Zn6", "space_group": "P6/mmm", "property": "relaxed structure and formation energy", "method": {"name": "r²SCAN", "program": "dft", "known_error": "On alloys and other crystals with few anions or none in our tests, it missed measured formation enthalpies by 0.05 eV per atom and volumes by 1.5% on average. Its competing phases and elements may have used any of our builds. Put on one zero, their energies agreed within 0.13 meV per atom in nine of ten, but about one magnetic run in fifty ended in another state."}, "notes": ["A learned potential took the relaxation's first steps, and DFT finished it. No distortion of lower symmetry was looked for, except any that an order of spins or orbitals brings, so the crystal may be unstable against one.", "The hull is built from a list of measured and predicted phases of these elements, in the same method. Most of those were relaxed by a learned potential and then loosely by DFT, which in a few left the potential's cell as it was.", "The states at the Fermi level are averaged over about 0.1 eV.", "The formation energy is relative to fcc Ca, hcp Mg and hcp Zn.", "Our list of phases has no other structure of this formula, so none was compared."], "structure": {"cell": {"a": 7.633, "c": 3.232}, "sites": [["Ca", "1a", 0, 0, 0], ["Mg", "2c", "1/3", "2/3", 0], ["Zn", "6k", 0.3384, 0, 0.5]], "relaxed_in": "r²SCAN", "before_relaxation": {"source": "a calculated one from the Alexandria database", "space_group": "P6/mmm", "cell": {"a": 7.774, "c": 3.214}, "sites": [["Ca", "1a", 0, 0, 0], ["Mg", "2c", "1/3", "2/3", 0], ["Zn", "6k", 0.3379, 0, 0.5]]}}, "values": {"formation_energy_eV_per_atom": -0.13, "energy_above_hull_meV_per_atom": 102, "cohesive_energy_eV_per_atom": 1.72, "band_gap_eV": 0.0, "states_at_fermi_level_per_eV_per_atom": 0.33, "unenhanced_sommerfeld_coefficient_mJ_per_K2_per_mol_of_atoms": 0.77, "density_g_per_cm3": 4.9, "volume_Å3_per_atom": 18.12, "magnetic_order": "none", "dimensions_of_bonding": 3, "is_polar": false, "nearest_neighbours_Å": {"Zn–Zn": 2.47, "Mg–Zn": 3.0, "Ca–Zn": 3.05}, "neighbours": {"Ca": "12 Zn at 3.05 Å and 2 Ca at 3.23 Å", "Mg": "12 Zn at 3.00 Å and 2 Mg at 3.23 Å", "Zn": "3 Zn (1 at 2.47 and 2 at 2.58 Å), 4 Mg at 3.00 Å and 2 Ca at 3.05 Å"}, "lowest_mixture_of_other_formulas": [{"formula": "CaMgZn5", "space_group": "Pnma", "share_of_atoms": 0.778, "formation_energy_eV_per_atom": -0.263, "structure_is_from": "Alexandria"}, {"formula": "MgZn2", "space_group": "P6_3/mmc", "share_of_atoms": 0.167, "formation_energy_eV_per_atom": -0.165, "structure_is_from": "the Materials Project"}, {"formula": "Mg", "share_of_atoms": 0.056}], "energy_above_that_mixture_meV_per_atom": 102}, "notes_on_the_results": {"notes": ["No lower state came from starting with parallel spins."]}, "run_times": {"relaxation_and_ground_state": ["The learned potential PET-MAD, first guess at the structure, which DFT may not use (9 atoms): 10 s on 4 vCPUs (AMD EPYC).", "r²SCAN single point, 5 runs (9 atoms): from 5 s (63 k-points, spin-polarised) to 16 s (275 k-points, spin-polarised, light settings) on 4 vCPUs, summing to 52 s.", "r²SCAN relaxation (9 atoms, 300 k-points, 4 steps): 28 s on 4 vCPUs (Intel Xeon).", "r²SCAN relaxation (9 atoms, 735 k-points, 5 steps): 9 s on 16 vCPUs (Intel Xeon).", "r²SCAN single point with band energies (9 atoms, 300 k-points, bands at 144 k-points): 8 s on 16 vCPUs (AMD EPYC).", "Together these used 11 vCPU-minutes."]}}